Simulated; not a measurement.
{"formula": "BeSnP2", "space_group": "I-42d", "property": "electric field gradients and quadrupole couplings", "method": {"name": "r²SCAN", "program": "dft", "known_error": "In our tests on 74 crystals, 83 quadrupole couplings of various elements lay typically 10% from the measured ones, and within 25% four times in five, though small ones can be far off."}, "notes": ["The gradients are for atoms at rest. Vzz is the tensor's principal value of largest size. A coupling is the size of eQVzz/h, for the isotope's tabulated quadrupole moment Q (Stone, IAEA, INDC(NDS)-0833, 2021).", "Spin–orbit coupling is left out, which can move the gradients at and beside Sn. In our tests it moved some heavy elements' by next to nothing, and Bi's in Bi₂Se₃ by over half.", "The remaining notes are on the crystal's structure and ground state.", "The gap in r²SCAN is typically 20 to 30% too narrow, by our tests."], "structure": {"cell": {"a": 5.407, "c": 10.874}, "sites": [["Be", "4a", 0, 0, 0], ["Sn", "4b", 0, 0, 0.5], ["P", "8d", 0.1987, 0.25, 0.125]], "relaxed_in": "r²SCAN", "starting_structure": "a calculated one from the Materials Project"}, "values": {"sites": {"Be": {"Vzz_1e21_V_per_m2": -0.059, "asymmetry": 0.0, "Vzz_axis": "along c", "isotope": "9Be", "quadrupole_coupling_size_MHz": 0.076, "highest_NQR_line_MHz": 0.038}, "Sn": {"Vzz_1e21_V_per_m2": 1.45, "asymmetry": 0.0}, "P": {"Vzz_1e21_V_per_m2": -8.13, "asymmetry": 0.48}}}, "ground_state": {"method": "r²SCAN", "program": "dft", "energy_above_hull_meV_per_atom": 5, "magnetic_order": "none"}, "run_times": {"this_property": ["r²SCAN single point with electric field gradients (8 atoms, 245 k-points): 3 s on 4 vCPUs (AMD EPYC)."]}}